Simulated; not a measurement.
{"film": "amorphous SiBCN with 8% H", "guest": "W", "charge": "+1", "method": "Plane-wave PAW DFT in our DFT code, at Γ, in fixed periodic cells with one added atom of the guest. Many starts were proposed by a learned potential, and r²SCAN found every structure here, with a cutoff of 330 eV, coarse grids and a held total spin. Energies are single points at those structures, with a free spin and the program's search for lower electronic states, in r²SCAN, r²SCAN+rVV10 and PBEsol at 570 eV, and in HSE06 and DD-PBE0 at 510 eV. (The cutoffs are smooth, and the program's warnings quote their upper ends, 10% higher.) Another method may prefer another site, spin or path than r²SCAN's. DD-PBE0 is PBE0 with 1/ε∞ of exact exchange, here 0.27. A full shell with a wide gap was tested for a magnetic state only in r²SCAN. There is no spin–orbit coupling, and no thermal or zero-point term. A cell's highest filled and lowest empty Kohn–Sham levels are given where they lie at the guest, shifted for its images, which can put them outside the gap.", "cells": "The film is modelled by 5 periodic cells, with no surface, which were chosen from 12 for a low energy and a wide gap. Each was built from chosen groups, with no dangling bond, by Wooten, Winer and Weaire's bond switching on our own rough springs, at a chosen 2.3 g/cm³, so its chemistry is assumed, and a deposited film has more defects. The learned potential PET-MAD-S 1.6 then relaxed each, with or without a brief anneal, and kept whichever of 20 or more local disturbances lowered it, and r²SCAN+rVV10 relaxed it to zero stress. This record uses 3 of them. Once relaxed, the first has a threefold Si, a twofold B and two threefold C, and the second a twofold N.", "check_against_measurements": "This film and charge haven't been checked. In the method's main check, which it missed, singly charged ions' barriers in SiO₂ and As₂Se₃ were about a quarter too low. Six looser comparisons were from 56% too low to 31% too high, and four disputed or doubtful measurements were missed by factors of 2 to 9.", "known_errors": "Cells' barriers scatter by a median 21% of their mean. A missed chain leaves a barrier too high, and a missed site too low. Searched twice as hard from another seed, 11 barriers under 2.8 eV moved by a mean of 7% (37% at worst). Higher ones are usually too high: 11 moved by a mean of 12% (39% at worst), mostly downwards. The RPA, at r²SCAN's structures, differed from 113 full shells' barriers by a mean of 4%, and VASP's r²SCAN from 14 barriers by 1%. In cells four times as large, 9 barriers at charge +1 moved by a mean of 1.4%, and 3 other saddles weren't found again. Real films have rarer and deeper traps, and other defects, than a few small cells do.", "film_alone": {"atoms_in_a_cell": {"Si": 28, "B": 24, "N": 54, "C": 8, "H": 10}, "density_g_per_cm3": 2.4, "r²SCAN_permittivity_at_Γ_as_a_median_of_three_cells": {"static": 6.78, "optical": 3.76}, "gap_at_Γ_eV": {"r²SCAN": 2.57, "r²SCAN+rVV10": 2.55, "PBEsol": 2.1, "HSE06": 3.32, "DD-PBE0": 4.23}, "flaws_summed_over_these_cells": {"Si with 3 bonds": 1, "Si with 5 bonds": 1, "B with 2 bonds": 1, "N with 4 bonds": 4, "C with 3 bonds": 2, "N with 2 bonds": 1, "B with 4 bonds": 2}}, "definitions": "A cell's barrier is the highest top on the lowest chain of hops found that takes the guest from its lowest site to a site at least 10 Å away, and counts from the lowest site. The search, in r²SCAN, pulled the guest from the low sites in many directions, ran elastic bands between some of them, converged the saddles that mattered, and relaxed to both sides of each. The other methods were run only at the first site and r²SCAN's one or two highest tops, so they can miss their own highest. It's that atom's own barrier, with no field and no other defect. The charge is the whole cell's, and the barrier has no correction for its images. The film's strain energy is that of its atoms as they stand, with the guest taken away, over the untouched film. Its lasting change compares the last site with the first, each emptied and relaxed. Two of the film's atoms count as bonded up to 0.33 Å over their covalent radii's sum, unless both are Si, Ge, B or P and they share two or more N, O or C neighbours. A bond is listed as broken or made only if their distance also changes by over 0.5 Å, and a metal's contacts with metals, Si or Ge aren't listed.", "this_charge's_mean_energy_over_the_stablest_at_mid-gap_eV": {"r²SCAN": 0.58, "HSE06": 0.3}, "methods_spread_percent_of_r²SCAN's": 1, "methods_agree_on_the_cells'_order": true, "rates": {"about": "log₁₀ of the rate a second of such a move, from each method's mean barrier, with an assumed prefactor of 10¹³ a second, no field, and the film and the charge unchanged. An error of 0.2 eV is 1.5 powers of ten at 400 °C.", "100 °C": {"r²SCAN": -64.5, "r²SCAN+rVV10": -64.3, "PBEsol": -64.8, "HSE06": -64.5, "DD-PBE0": -64.7, "r²SCAN's_slowest_and_fastest_cells": [-83.7, -53.4]}, "400 °C": {"r²SCAN": -30.0, "r²SCAN+rVV10": -29.8, "PBEsol": -30.1, "HSE06": -30.0, "DD-PBE0": -30.0, "r²SCAN's_slowest_and_fastest_cells": [-40.6, -23.8]}}, "by_cell": {"cell 1": {"search": "6 paths that a learned potential proposed, 587 pulls (242 of them drawing together atoms of the film that had lost a bond) and 7 bands met 337 sites and 40 converged saddles, in 32,982 force calls, of which the last 14,829 gained little or nothing.", "r²SCAN": {"lowest_site": {"film's_bonds_changed": {"broken": {"Si–N": 4, "B–C": 1}, "made": {"Si–C": 1, "Si–N": 2, "B–N": 1}}, "neighbours_Å": "N 2.02, N 2.05, N 2.12, N 2.29, Si 2.41, N 2.50", "guest's_Bader_charge_e": 1.63, "cell's_moment_μB": 1.0, "guest's_Hirshfeld_moment_μB": 0.75, "highest_filled_level": {"over_the_film's_valence_edge_eV": -0.18, "share_on_the_guest": 0.22}, "lowest_empty_level": {"over_the_film's_valence_edge_eV": 1.19, "share_on_the_guest": 0.54}, "film's_strain_energy_eV": 4.92, "atoms_within_3.6_Å_of_the_guest_xyz": "N -1.47 1.27 0.56; N 0.41 1.12 -1.67; N 0.66 -1.44 1.41; N 1.10 1.49 1.36; Si -1.58 -1.74 -0.52; Si -0.68 0.08 -2.35; N 2.20 -0.61 -1.00; H 1.29 0.94 2.19; H 1.82 -1.35 -1.58; Si -0.49 2.37 1.51; Si 2.10 0.93 -1.90; B -0.23 -2.48 1.78; N -0.87 -3.16 0.60; Si -2.98 1.79 -0.21; Si 2.20 -1.67 2.14; Si 2.66 2.19 0.77; C -3.32 -1.29 0.16"}, "highest_top": {"distance_from_the_lowest_site_Å": 9.4, "film's_bonds_changed_since_then": {"broken": {"Si–N": 2, "Si–C": 1}, "made": {"Si–N": 5, "B–N": 1}}, "neighbours_Å": "B 2.08, N 2.08, N 2.21", "guest's_Bader_charge_e": 0.92, "cell's_moment_μB": 3.0, "guest's_Hirshfeld_moment_μB": 2.45, "lowest_empty_level": {"over_the_film's_valence_edge_eV": 1.68, "share_on_the_guest": 0.56}, "film's_strain_energy_eV": 0.98, "atoms_within_3.6_Å_of_the_guest_xyz": "B 0.63 1.54 -1.26; N 1.00 -1.72 -0.63; N 1.80 1.25 -0.29; B 1.40 -0.83 -1.82; C 0.60 0.37 -2.44; B 2.15 -1.96 0.41; N -1.92 -0.77 -2.19; Si 3.17 0.20 -0.47; N 0.20 2.91 -1.36; Si -1.14 0.57 -2.97; N 2.98 -0.89 0.87; B 0.63 -3.15 -0.82; B -3.01 -0.72 -1.27; H -1.63 -1.70 -2.47; Si 2.10 2.63 0.66; N 2.84 -0.70 -1.90; N 0.83 2.97 1.78; N 0.22 -2.45 2.61"}, "hops": [{"top_eV": 5.43, "neighbours_at_the_top_Å": "N 1.90, C 2.05, N 2.06, Si 2.31", "next_site_eV": 2.3, "neighbours_there_Å": "N 1.93, C 2.03, N 2.04, B 2.25, Si 2.48", "guest_moves_Å": 2.6, "film's_largest_move_Å": 2.4, "lesser_sites_passed": 7}, {"top_eV": 4.54, "neighbours_at_the_top_Å": "C 1.90, N 2.02, N 2.11, N 2.20, Si 2.43", "next_site_eV": 2.13, "neighbours_there_Å": "C 1.87, N 2.08, N 2.10, Si 2.51, Si 2.53, Si 3.19, Si 3.24", "guest_moves_Å": 0.9, "film's_largest_move_Å": 1.5, "lesser_sites_passed": 6}, {"top_eV": 5.52, "top_is": "the highest point of a pull or a band, as no saddle converged", "neighbours_at_the_top_Å": "N 1.93, C 2.07, N 2.12, B 2.27, C 2.30, B 2.47, Si 2.47, Si 2.59", "next_site_eV": 3.52, "neighbours_there_Å": "N 1.92, N 2.23, B 2.32, C 2.36, Si 2.36, N 2.39, C 2.40, Si 2.52", "guest_moves_Å": 1.2, "film's_largest_move_Å": 1.0}, {"top_eV": 7.1, "neighbours_at_the_top_Å": "N 2.03, C 2.14, B 2.16, N 2.29, N 2.33, B 2.35, N 2.50", "next_site_eV": 4.27, "neighbours_there_Å": "N 2.02, C 2.09, N 2.14, Si 2.37, N 2.43, Si 2.48", "guest_moves_Å": 0.5, "film's_largest_move_Å": 1.0, "lesser_sites_passed": 3}, {"top_eV": 6.86, "top_is": "the highest point of a pull or a band, as no saddle converged", "neighbours_at_the_top_Å": "C 1.98, B 2.23, N 2.36, Si 2.37, N 2.41, N 2.50, N 2.52, Si 2.62", "next_site_eV": 4.94, "neighbours_there_Å": "B 2.14, C 2.19, N 2.28, N 2.30, N 2.49, Si 2.52, Si 2.58, N 2.72", "guest_moves_Å": 3.5, "film's_largest_move_Å": 1.0, "lesser_sites_passed": 5}, {"top_eV": 7.16, "neighbours_at_the_top_Å": "B 2.08, N 2.08, N 2.21", "next_site_eV": 5.25, "neighbours_there_Å": "B 2.08, N 2.10, N 2.13, N 2.22, N 2.25, B 2.37", "guest_moves_Å": 8.4, "film's_largest_move_Å": 0.9, "lesser_sites_passed": 8}], "film's_bonds_changed_at_the_end": {"broken": {"Si–N": 2, "Si–C": 1}, "made": {"Si–N": 5, "B–N": 2}}, "lasting_change_in_the_film_eV": -0.89}}, "cell 2": {"search": "12 paths that a learned potential proposed, 417 pulls (165 of them drawing together atoms of the film that had lost a bond) and 19 bands met 356 sites and 52 converged saddles, in 28,697 force calls, of which the last 8,387 gained little or nothing.", "r²SCAN": {"lowest_site": {"film's_bonds_changed": {"broken": {"Si–N": 6, "B–C": 1, "B–N": 4}, "made": {"Si–N": 4, "B–N": 6}}, "neighbours_Å": "N 2.04, N 2.10, N 2.13, B 2.30, Si 2.38", "guest's_Bader_charge_e": 1.18, "cell's_moment_μB": 1.0, "guest's_Hirshfeld_moment_μB": 0.83, "highest_filled_level": {"over_the_film's_valence_edge_eV": 0.08, "share_on_the_guest": 0.34}, "lowest_empty_level": {"over_the_film's_valence_edge_eV": 1.01, "share_on_the_guest": 0.61}, "film's_strain_energy_eV": 0.25, "atoms_within_3.6_Å_of_the_guest_xyz": "N -0.41 -0.87 1.80; N 0.90 -0.95 -1.64; N 0.03 1.78 1.17; B 1.06 -1.03 1.76; Si 2.35 0.26 0.23; H -1.99 0.18 -1.82; N 2.15 0.10 2.11; B 2.14 -1.77 -1.47; Si 0.95 1.40 2.79; C 2.98 -1.43 -0.21; N 1.39 -2.42 1.80; B -0.97 2.81 1.71; Si -1.34 -0.24 3.15; Si 0.84 3.32 0.53; Si 0.42 -1.00 -3.32; N -1.28 -3.29 0.14; N -2.72 0.34 2.25; Si -0.16 -3.18 1.66"}, "highest_top": {"distance_from_the_lowest_site_Å": 8.1, "film's_bonds_changed_since_then": {"broken": {"Si–N": 4, "B–C": 1}, "made": {"Si–Si": 1, "Si–N": 4, "Si–B": 1, "B–N": 1}}, "neighbours_Å": "N 2.18, N 2.21, N 2.37, N 2.60", "guest's_Bader_charge_e": 1.2, "cell's_moment_μB": 3.0, "guest's_Hirshfeld_moment_μB": 3.27, "highest_filled_level": {"over_the_film's_valence_edge_eV": -0.25, "share_on_the_guest": 0.52}, "lowest_empty_level": {"over_the_film's_valence_edge_eV": 0.07, "share_on_the_guest": 0.64}, "film's_strain_energy_eV": 0.17, "atoms_within_3.6_Å_of_the_guest_xyz": "N -0.04 -1.65 -1.43; N -0.99 1.87 0.61; N -2.21 -0.59 0.60; H -1.48 1.91 -0.30; H -1.02 -1.52 -1.72; N 0.33 -1.80 1.86; Si -2.02 0.82 1.62; H 2.43 -0.37 -1.41; Si -1.37 -2.00 1.48; N -1.24 0.21 2.96; Si -0.04 -3.24 -0.74; Si 0.89 -1.42 -2.90; N 2.38 -0.85 -2.30; N -1.37 -3.14 0.27; B -0.75 3.36 0.88"}, "hops": [{"top_eV": 1.57, "top_is": "the highest point of a pull or a band, as no saddle converged", "neighbours_at_the_top_Å": "N 2.16, N 2.28, N 2.30, Si 2.54, N 2.64", "next_site_eV": 0.8, "neighbours_there_Å": "N 2.20, B 2.24, N 2.33, N 2.34, N 2.36, C 2.42, Si 2.52, N 2.66", "guest_moves_Å": 1.9, "film's_largest_move_Å": 1.3, "lesser_sites_passed": 1}, {"top_eV": 3.25, "top_is": "the highest point of a pull or a band, as no saddle converged", "neighbours_at_the_top_Å": "N 1.98, N 2.16, N 2.19, B 2.50, N 2.65", "next_site_eV": 1.96, "neighbours_there_Å": "N 2.16, N 2.17, B 2.28, N 2.38, Si 2.57, N 2.61", "guest_moves_Å": 0.4, "film's_largest_move_Å": 1.0}, {"top_eV": 4.69, "top_is": "the highest point of a pull or a band, as no saddle converged", "neighbours_at_the_top_Å": "N 1.92, N 2.10, N 2.21", "next_site_eV": 1.27, "neighbours_there_Å": "N 2.03, C 2.11, N 2.34, N 2.37, Si 2.88", "guest_moves_Å": 4.2, "film's_largest_move_Å": 1.2, "lesser_sites_passed": 3}, {"top_eV": 2.04, "neighbours_at_the_top_Å": "C 2.00, N 2.13, B 2.25, N 2.29, Si 2.56, C 2.63", "next_site_eV": 0.85, "neighbours_there_Å": "C 1.90, N 2.09, B 2.23, N 2.26, Si 2.47, C 2.76", "guest_moves_Å": 0.6, "film's_largest_move_Å": 1.0, "lesser_sites_passed": 2}, {"top_eV": 2.91, "neighbours_at_the_top_Å": "C 1.80, B 2.02, N 2.14, N 2.29, N 2.90", "next_site_eV": 2.17, "neighbours_there_Å": "C 1.90, N 2.08, N 2.11, N 2.23, B 2.37", "guest_moves_Å": 1.8, "film's_largest_move_Å": 0.5}, {"top_is": "the highest point of a pull or a band, as no saddle converged", "neighbours_at_the_top_Å": "N 2.18, N 2.21, N 2.37, N 2.60", "next_site_eV": 4.44, "neighbours_there_Å": "N 2.08, N 2.25, N 2.30", "guest_moves_Å": 4.2, "film's_largest_move_Å": 1.3, "lesser_sites_passed": 1}], "film's_bonds_changed_at_the_end": {"broken": {"Si–N": 4, "B–C": 1}, "made": {"Si–Si": 1, "Si–N": 4, "Si–B": 1, "B–N": 1}}}}, "cell 3": {"search": "18 paths that a learned potential proposed, 1253 pulls (493 of them drawing together atoms of the film that had lost a bond) and 34 bands met 693 sites and 106 converged saddles, in 59,653 force calls, of which the last 4,606 gained little or nothing. It had gone on from a lower site that was found after it first ended.", "r²SCAN": {"lowest_site": {"film's_bonds_changed": {"broken": {"Si–N": 14, "Si–C": 2, "B–N": 5}, "made": {"Si–N": 14, "Si–C": 1, "B–N": 5, "B–C": 1}}, "neighbours_Å": "N 2.01, N 2.03, B 2.20, N 2.22, C 2.31, Si 2.67", "guest's_Bader_charge_e": 1.55, "cell's_moment_μB": 1.0, "guest's_Hirshfeld_moment_μB": 0.74, "highest_filled_level": {"over_the_film's_valence_edge_eV": 0.52, "share_on_the_guest": 0.56}, "lowest_empty_level": {"over_the_film's_valence_edge_eV": 2.03, "share_on_the_guest": 0.48}, "film's_strain_energy_eV": 1.27, "atoms_within_3.6_Å_of_the_guest_xyz": "N 1.17 -0.52 -1.55; N -2.01 -0.17 -0.23; B 0.81 1.96 0.57; N -0.89 -0.32 2.01; C 0.66 1.94 -1.06; H -1.29 0.63 1.91; B 0.98 0.77 -2.10; Si 1.19 -2.24 0.84; Si -2.17 -1.22 1.11; B -2.52 -0.58 -1.55; N 2.38 1.87 0.66; B 2.33 1.94 -0.72; N -1.79 -2.77 0.46; N 0.13 3.05 1.34; Si 2.41 -1.67 -1.77; B -1.78 -2.85 -0.97; N 2.30 -1.70 2.09; H -2.13 2.55 1.28; N 1.88 -2.95 -0.66"}, "highest_top": {"distance_from_the_lowest_site_Å": 8.0, "film's_bonds_changed_since_then": "none", "neighbours_Å": "N 2.17, N 2.18, N 2.27, N 2.29, N 2.33, Si 2.62", "guest's_Bader_charge_e": 1.34, "cell's_moment_μB": 1.0, "guest's_Hirshfeld_moment_μB": 1.22, "highest_filled_level": {"over_the_film's_valence_edge_eV": 0.61, "share_on_the_guest": 0.27}, "lowest_empty_level": {"over_the_film's_valence_edge_eV": 1.38, "share_on_the_guest": 0.48}, "film's_strain_energy_eV": 0.06, "atoms_within_3.6_Å_of_the_guest_xyz": "N 1.04 -0.51 -1.83; N -0.66 2.07 0.15; N 1.76 -0.36 1.39; N -0.49 -1.54 1.63; N -1.44 -0.04 -1.83; B 0.80 -1.14 2.09; Si -1.60 -2.04 0.35; B -0.66 2.28 -1.31; Si -0.49 -1.31 -2.33; H 1.89 -1.04 -1.66; B 1.96 1.22 1.46; H -2.86 0.34 0.93; N -1.03 -2.64 -1.24; Si 1.61 1.13 -2.39; N 0.35 2.27 -2.29; B -2.10 2.51 -0.08; Si -0.02 2.87 1.58; B -1.93 1.12 -2.45; N 1.42 2.29 2.31"}, "hops": [{"top_eV": 3.75, "neighbours_at_the_top_Å": "N 2.01, N 2.23, N 2.29, Si 2.36, N 2.38", "next_site_eV": 2.57, "neighbours_there_Å": "N 1.87, N 1.92, N 1.99, Si 2.50", "guest_moves_Å": 3.3, "film's_largest_move_Å": 1.7, "lesser_sites_passed": 5}, {"top_eV": 4.05, "top_is": "the highest point of a pull or a band, as no saddle converged", "neighbours_at_the_top_Å": "N 1.86, N 1.93, N 1.97, N 2.34", "next_site_eV": 2.29, "neighbours_there_Å": "N 1.86, N 1.91, N 2.10, N 2.12, Si 2.50", "guest_moves_Å": 0.9, "film's_largest_move_Å": 0.9}, {"top_eV": 4.58, "top_is": "the highest point of a pull or a band, as no saddle converged", "neighbours_at_the_top_Å": "N 1.95, N 1.99, N 2.05, N 2.41", "next_site_eV": 1.46, "neighbours_there_Å": "N 2.06, N 2.08, N 2.09, N 2.10, N 2.37", "guest_moves_Å": 2.3, "film's_largest_move_Å": 1.0, "lesser_sites_passed": 1}, {"top_eV": 4.33, "top_is": "the highest point of a pull or a band, as no saddle converged", "neighbours_at_the_top_Å": "N 2.00, N 2.02, N 2.19, B 2.21, N 2.36, Si 2.42, N 2.83", "next_site_eV": 2.36, "neighbours_there_Å": "N 2.00, N 2.01, N 2.19, B 2.20, N 2.20, B 2.44", "guest_moves_Å": 1.2, "film's_largest_move_Å": 1.7}, {"top_eV": 3.9, "neighbours_at_the_top_Å": "N 2.03, B 2.04, N 2.19, N 2.26, N 2.41, N 2.46", "next_site_eV": 3.3, "neighbours_there_Å": "N 2.03, B 2.04, N 2.19, N 2.23, N 2.43, N 2.44", "guest_moves_Å": 0.7, "film's_largest_move_Å": 1.2, "lesser_sites_passed": 2}, {"neighbours_at_the_top_Å": "N 2.17, N 2.18, N 2.27, N 2.29, N 2.33, Si 2.62", "next_site_eV": 0.0, "neighbours_there_Å": "N 2.01, N 2.03, B 2.20, N 2.22, C 2.31, Si 2.67", "guest_moves_Å": 4.5, "film's_largest_move_Å": 1.6, "lesser_sites_passed": 3}], "film's_bonds_changed_at_the_end": "none", "lasting_change_in_the_film_eV": 0.0}}}, "doubts": ["Some of these results are doubtful; see the notes after them."], "notes_on_the_results": {"doubts": ["At the highest top in cell 1, the state in r²SCAN, r²SCAN+rVV10, PBEsol, HSE06 and DD-PBE0 has a moment of about 3 μB, but the structure was found with 1.", "At the lowest site in cell 1, the guest binds to or undoes a flaw of the cell's own (C with 3 bonds, N with 4 bonds, Si with 3 bonds, Si with 5 bonds), which may hold some of the charge, and may be rarer in a real film.", "At the highest top in cell 2, in r²SCAN, r²SCAN+rVV10 and PBEsol, a hole lies in the film, or in a new bond between its anions.", "At the highest top in cell 2, the state in r²SCAN, r²SCAN+rVV10, PBEsol, HSE06 and DD-PBE0 has a moment of about 3 μB, but the structure was found with 1.", "The highest top in cell 2 is the highest point of a pull or a band, as no saddle converged, so it's rough.", "At the lowest site in cell 2, the guest binds to or undoes a flaw of the cell's own (N with 2 bonds), which may hold some of the charge, and may be rarer in a real film.", "At the highest top in cell 3, the program questions the state or energy in PBEsol (changed_orbitals).", "At the lowest site in cell 3, the guest binds to or undoes a flaw of the cell's own (N with 4 bonds), which may hold some of the charge, and may be rarer in a real film."]}, "run_times": ["further relaxations at one charge, in r²SCAN at the searches' cutoff, in our DFT code, 3 runs (125 atoms): 151 to 189 s each on one H100.", "a stretch of the search for hops, in r²SCAN at the searches' cutoff, in our DFT code, 13 runs (125 atoms): 542 to 4,230 s each on one H100.", "searches for saddles and their ends with a learned potential, and not DFT, 8 runs (125 atoms): 403 to 705 s each on one shared H100.", "saddles from proposed paths, in r²SCAN at the searches' cutoff, in our DFT code, 4 runs (125 atoms): 453 to 755 s each on one H100.", "single points in r²SCAN, with the search for lower states, in our DFT code, 13 runs (124 to 125 atoms): 65 to 938 s each on 8 vCPUs (AMD EPYC, AMD EPYC 9755).", "single points in r²SCAN, then r²SCAN+rVV10, then PBEsol, with the search for lower states, in our DFT code, 7 runs (125 atoms): 181 to 506 s each on 8 vCPUs (AMD EPYC 9755).", "single points in HSE06, then DD-PBE0, with the search for lower states, in our DFT code, 7 runs (125 atoms): 25 to 76 s each on one H100.", "relaxations of the film with the guest taken out, in r²SCAN at the searches' cutoff, in our DFT code, 4 runs (124 atoms): 222 to 304 s each on 4 vCPUs (AMD EPYC 9755, Intel Xeon).", "bands that could complete a lower chain, in r²SCAN at the searches' cutoff, in our DFT code, 3 runs (125 atoms): 81 to 371 s each on one H100."]}